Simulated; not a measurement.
{"formula": "TeO2", "space_group": "Pmc2_1", "property": "quasiparticle band gap", "method": {"name": "G₀W₀ from r²SCAN, without phonons or spin–orbit coupling, but for the values that name the coupling", "program": "dft", "known_error": "In our tests on 25 oxides such as SnO₂, CaO and LaAlO₃, G₀W₀ from r²SCAN missed 12 measured band gaps by 0.4 eV on average, either way, and lay 0.3 above 13 edges of absorption."}, "notes": ["For the gap with spin–orbit coupling, each band edge is moved as the coupling moves it in r²SCAN.", "Excitons absorb light below this gap: by some tens of meV in a covalent semiconductor, by up to several tenths of an eV in an oxide, and by 1 to 4 eV where molecular ions or separate groups, such as NO₂⁻ or VO₄³⁻, hold them.", "The DFT code gives the quasiparticle levels, and our own scripts extrapolate them in plane waves and k-points and interpolate them onto a denser mesh of k-points.", "Coordinates of k are in the reciprocal axes of the conventional cell."], "caution": "Some of these results are doubtful; see the notes after them.", "values": {"band_gap_eV": 4.75, "gap_type": "direct, or nearly so", "valence_top_at": "zone-boundary point k = (0.5, 0, 0)", "conduction_bottom_at": "zone-boundary point k = (0.5, 0, 0)", "least_direct_gap_eV": 4.75, "numerical_error_eV": 0.07, "quasiparticle_weight_at_valence_top": 0.76, "quasiparticle_weight_at_conduction_bottom": 0.8, "gap_between_the_same_states_in_r²SCAN_eV": 3.53, "gap_between_the_same_states_with_bare_exchange_eV": 11.2, "band_gap_with_spin_orbit_eV": 4.7, "gap_type_with_spin_orbit": "indirect, but nearly direct", "valence_top_with_spin_orbit_at": "near k = (0.5, 0.17, 0)", "least_direct_gap_with_spin_orbit_eV": 4.71}, "measured": ["Measured on TeO2 (P43212): band gap 3.69 eV (powder, 295 K, diffuse reflectance).", "Measured on TeO2 (α, P41212): optical gap 3.75 eV.", "Measured on TeO2 (P41212): optical gap 3.69 eV (from a Tauc plot for an indirect gap, at room temperature, by diffuse reflectance, on a powder).", "Measured on TeO2 (alpha-TeO2 (paratellurite), P41212): smallest direct gap 3.79 eV (powder, diffuse reflectance spectroscopy)."], "structure": {"cell": {"a": 5.342, "b": 4.349, "c": 7.773}, "sites": [["Te", "2a", 0, 0.1172, 0], ["Te", "2b", 0.5, 0.2818, 0.3622], ["O", "2a", 0, 0.2174, 0.2323], ["O", "2b", 0.5, 0.3068, 0.921], ["O", "4c", 0.2494, 0.2017, 0.5375]], "relaxed_in": "r²SCAN+rVV10", "starting_structure": "a calculated one from the Alexandria database"}, "ground_state": {"method": "r²SCAN+rVV10", "program": "dft", "energy_above_hull_meV_per_atom": 41, "band_gap_eV": 3.5, "band_gap_with_spin_orbit_eV": 3.45, "magnetic_order": "none"}, "notes_on_the_results": {"notes": ["G₀W₀ starts from r²SCAN without rVV10, whose gap on this structure is 3.52 eV.", "Other k-points, in another valley or along a flat band, lie so near an edge in energy that whether the gap is direct is too close to tell. Taken at face value, the valence band is about as high at a point near k = (0.5, 0.19, 0) as at the zone-boundary point k = (0.5, 0, 0).", "On 32 k-points, with the screening and the empty bands cut off at 100 eV, G₀W₀'s gap is an unconverged 4.48 eV. Extrapolating the mesh, from 16 and 32 points, changes that by −0.02 eV. Extrapolating the basis, by runs with harder PAW files and cutoffs of up to 260 eV on a coarser mesh, and by a remainder that is fitted to higher cutoffs in small cells, changes it by +0.29 eV. The numerical error is about ±0.07 eV, mostly from the basis.", "The remaining notes are on the crystal's structure and ground state.", "The crystal lies 41 meV per atom above another structure of this formula, a measured one (COD 1530871) in space group P4_32_12, whose strongest bonds, judged by their lengths, form a three-dimensional network."]}, "run_times": {"this_property": ["G₀W₀@r²SCAN quasiparticle energies with their ground state, 5 runs (12 atoms): from 10 s (4 k-points, 466 bands, 100 eV screening cutoff) to 79 s (32 k-points, 466 bands, 100 eV screening cutoff) on 4 vCPUs (AMD EPYC), summing to 3.1 min.", "G₀W₀@r²SCAN quasiparticle energies with their ground state (12 atoms, 4 k-points, 1,775 bands, 260 eV screening cutoff): 40 s on 16 vCPUs (AMD EPYC).", "r²SCAN+rVV10 single point with band energies, 2 runs (12 atoms, 48 k-points): 9 s (bands at 1 k-point) and 10 s (bands at 7 k-points) on 4 vCPUs (AMD EPYC).", "r²SCAN single point, 2 runs (12 atoms): 7 s (48 k-points) and 18 s (224 k-points) on 4 vCPUs (AMD EPYC).", "r²SCAN single point with band energies, 2 runs (12 atoms, 48 k-points): 12 s (bands at 31 k-points) and 18 s (bands at 88 k-points) on 4 vCPUs (AMD EPYC).", "r²SCAN+SOC single point with band energies (12 atoms, 48 k-points, with a search for the band edges over many further k-points): 10 s on 16 vCPUs (AMD EPYC).", "r²SCAN single point with band energies (12 atoms, 48 k-points, bands at 1 k-point): 5 s on 4 vCPUs (AMD EPYC).", "Together these used 31 vCPU-minutes."]}}